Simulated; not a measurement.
{"material": "NiBi₂ on Si(110)", "family": "metallic compounds on silicon and germanium", "design": {"semiconductor": "Si", "face": "(110)", "contact": "NiBi2"}, "name": "NiBi₂ on Si(110)", "semiconductor": "Si", "semiconductor_face": "(110)", "contact": "NiBi2", "contact_structure": "relaxed from COD 4003075", "contact_space_group": "C2/m", "spin": "none, so any magnetic order is left out", "terminating_element": null, "segregated_element": null, "method": "Periodic cells of alternating semiconductor and contact, each with two interfaces and its own orientation of the contact, which takes the strain. The learned potential PET-MAD chose each cell's endings and arrangement. Our DFT code then relaxed all but the semiconductor's middle in r²SCAN (PAW, 480 eV). A barrier joins r²SCAN's Fermi level to the bulk's HSE06 band edges through the electrostatic potential in that middle, with spin–orbit coupling in the valence edge. It and the interface energy are means of the cell's two interfaces. The interface energy is against the bulk semiconductor and the strained contact, whose strain energy is the learned potential's, at the chemical potentials given, which are in the middle of any range that is left free, and against the pure element for any added atoms. That with no reservoir has each cell at the potentials that favour it least, of those that the two crystals allow. A relaxation has settled once its forces are under 0.12 eV/Å and the next step promises under 0.03 eV, or once they are under 0.35 eV/Å and two steps have gained under 0.03 eV.", "check_against_measurements": {"summary": "This method failed its comparison with measurements on such contacts. Against published barriers of 12 compound contacts on Si and Ge, half of them sputtered nitrides and most with one reading, it was 0.30 eV off (root mean square). The difference between two contacts was 0.36 eV off, which is worse than the 0.26 eV of predicting none, and had the right sign in only 7 of 18 pairs that differ by 0.2 eV or more. Three of the nitrides, including the worst miss, had an amorphous layer at the interface, which the calculation lacks, but it fails without them too. SiGe and interface energies are unchecked. So these values are this method's, and aren't known to be a real contact's.", "properties": {}}, "notes": ["every interface is clean and at 0 K; the search lets the outer 3 to 4 Å of each crystal mix, which for a reactive metal can take up most or all of the contact, as that may be only 11 Å thick", "the search is short and can miss the lowest arrangement, and the barriers have no image lowering or band bending", "the k-mesh is shifted to leave out the zone's centre, so states at a band's very edge aren't sampled; a negative barrier means that the Fermi level lies in the band, and its size is rough", "VASP supplied the band edges' small steps from the k-mesh to the true extrema, and the spin–orbit shift"], "caution": "Some of these results are doubtful; see the notes after them.", "electron_barrier_eV": 0.46, "hole_barrier_eV": 0.66, "hse06_band_gap_eV": 1.12, "interface_energy_J_per_m2": -0.12, "interface_energy_with_no_reservoir_J_per_m2": -0.12, "values_are": "means over the cells", "cells_without_a_result": 0, "barrier_standard_error_eV": 0.1, "barrier_standard_error_is": "from the 0.14 eV by which such a contact's cells usually scatter", "chemical_potentials_against_the_elements_eV": {"Si": 0.0, "Ni": 0.02, "Bi": 0.02}, "cells": [{"contact_face": "(100)", "contact_strains_percent": [-2.1, -5.3], "area_angstrom2": 41.8, "formula": "Bi16Ni16Si52", "electron_barrier_eV": 0.51, "hole_barrier_eV": 0.61, "interface_energy_J_per_m2": -0.17, "rough_electron_barriers_at_the_semiconductors_upper_and_lower_faces_from_the_field_in_its_middle_eV": [0.57, 0.46], "k_mesh": [4, 4, 1], "largest_force_eV_per_angstrom": 0.084, "relaxation_settled": true, "thickest_mixed_layer_angstrom": 1.5, "contact_atoms": 32, "contact_atoms_over_3.6_angstrom_from_the_semiconductors": 13, "structure_from_the_learned_potential": {"lattice_angstrom": [[3.846, 5.44, 0.0], [-3.846, 5.44, 0.0], [0.79, -1.385, 40.362]], "species": ["Bi", "Bi", "Bi", "Bi", "Ni", "Si", "Si", "Ni", "Si", "Si", "Ni", "Ni", "Ni", "Ni", "Si", "Si", "Si", "Si", "Si", "Si", "Si", "Si", "Si", "Si", "Si", "Si", "Si", "Si", "Si", "Si", "Si", "Si", "Si", "Si", "Si", "Si", "Si", "Si", "Si", "Si", "Si", "Si", "Si", "Si", "Si", "Si", "Si", "Si", "Si", "Si", "Si", "Si", "Si", "Si", "Si", "Si", "Si", "Si", "Si", "Si", "Si", "Ni", "Ni", "Ni", "Si", "Ni", "Ni", "Ni", "Bi", "Bi", "Bi", "Bi", "Bi", "Bi", "Bi", "Bi", "Ni", "Ni", "Ni", "Ni", "Bi", "Bi", "Bi", "Bi"], "cartesian_positions_angstrom": [[-1.622, 8.025, -15.25], [-2.961, 4.324, -15.101], [0.409, 5.12, -14.529], [-0.976, 1.661, -14.194], [0.246, 8.019, -13.174], [-1.742, 7.194, -12.431], [-0.13, 10.102, -12.253], [1.755, 5.867, -12.195], [0.02, 4.169, -11.954], [-2.062, 2.914, -11.559], [0.068, 1.742, -11.422], [-1.971, 5.226, -11.062], [1.992, 3.638, -10.979], [-0.074, 7.076, -10.891], [-0.192, 10.584, -9.823], [0.277, 5.17, -9.779], [-2.03, 7.136, -9.75], [2.017, 6.904, -9.668], [-0.006, 9.49, -7.71], [0.024, 4.104, -7.679], [-1.892, 2.753, -7.697], [1.902, 2.701, -7.634], [-1.93, 6.774, -5.744], [1.939, 6.813, -5.781], [-3.851, 5.428, -5.788], [0.012, 5.465, -5.767], [0.0, 9.519, -3.846], [0.0, 4.08, -3.846], [1.923, 2.72, -3.846], [-1.923, 2.72, -3.846], [-1.923, 6.8, -1.923], [1.923, 6.8, -1.923], [-3.846, 5.44, -1.923], [0.0, 5.44, -1.923], [0.0, 9.519, 0.0], [0.0, 4.08, 0.0], [-1.923, 8.159, 0.0], [-1.923, 2.72, 0.0], [-1.923, 6.8, 1.923], [1.923, 6.8, 1.923], [-3.846, 5.44, 1.923], [0.0, 5.44, 1.923], [0.0, 9.519, 3.846], [0.0, 4.08, 3.846], [-1.923, 8.159, 3.846], [-1.923, 2.72, 3.846], [-1.932, 6.805, 5.759], [1.926, 6.802, 5.81], [-3.844, 5.442, 5.749], [-0.009, 5.446, 5.782], [0.021, 9.46, 7.613], [1.902, 2.781, 7.637], [-0.04, 4.106, 7.728], [1.921, 8.122, 7.785], [-3.809, 5.419, 9.44], [-1.987, 6.858, 9.517], [-0.027, 5.5, 9.673], [2.028, 6.76, 9.776], [1.229, 2.705, 11.404], [-0.815, 4.06, 11.422], [-0.184, 10.461, 11.722], [1.279, 5.252, 11.758], [-1.19, 6.288, 11.791], [-1.017, 1.864, 11.854], [0.672, 7.366, 12.498], [-1.072, 8.711, 12.884], [-2.4, 4.031, 12.986], [0.207, 3.557, 13.387], [-2.726, 6.595, 14.028], [1.76, 5.353, 14.504], [0.051, 8.167, 15.294], [-1.028, 3.957, 15.619], [1.928, 6.071, 18.17], [-1.921, 6.145, 18.159], [0.002, 3.414, 18.98], [0.019, 8.89, 18.955], [0.006, 6.297, 20.042], [-0.011, 0.867, 20.056], [1.942, 4.591, 20.406], [-1.924, 4.611, 20.4], [1.909, 7.454, 21.532], [-1.916, 7.452, 21.508], [0.018, 4.759, 22.265], [-0.005, 10.262, 22.3]]}, "structure_relaxed_in_r2scan": {"lattice_angstrom": [[3.846, 5.44, 0.0], [-3.846, 5.44, 0.0], [1.781, -0.829, 40.983]], "species": ["Bi", "Bi", "Bi", "Bi", "Ni", "Si", "Si", "Ni", "Si", "Si", "Ni", "Ni", "Ni", "Ni", "Si", "Si", "Si", "Si", "Si", "Si", "Si", "Si", "Si", "Si", "Si", "Si", "Si", "Si", "Si", "Si", "Si", "Si", "Si", "Si", "Si", "Si", "Si", "Si", "Si", "Si", "Si", "Si", "Si", "Si", "Si", "Si", "Si", "Si", "Si", "Si", "Si", "Si", "Si", "Si", "Si", "Si", "Si", "Si", "Si", "Si", "Si", "Ni", "Ni", "Ni", "Si", "Ni", "Ni", "Ni", "Bi", "Bi", "Bi", "Bi", "Bi", "Bi", "Bi", "Bi", "Ni", "Ni", "Ni", "Ni", "Bi", "Bi", "Bi", "Bi"], "cartesian_positions_angstrom": [[-1.829, 7.424, -15.152], [-3.337, 3.948, -15.273], [0.094, 4.675, -14.875], [-1.395, 1.208, -15.1], [-0.084, 8.229, -12.963], [-1.946, 7.114, -12.383], [-0.4, 10.371, -12.404], [1.601, 6.166, -12.676], [-0.135, 4.602, -12.064], [-2.088, 2.847, -11.664], [-0.102, 1.577, -11.126], [-2.272, 5.17, -11.238], [1.836, 3.659, -11.182], [-0.129, 6.677, -10.938], [-0.479, 10.485, -9.866], [0.754, 5.004, -9.699], [-2.025, 7.19, -9.828], [1.906, 7.069, -9.647], [-0.077, 9.527, -7.715], [0.05, 4.071, -7.644], [-1.943, 2.817, -7.67], [1.905, 2.633, -7.621], [-1.936, 6.74, -5.729], [1.921, 6.845, -5.774], [-3.886, 5.436, -5.781], [0.022, 5.457, -5.754], [0.0, 9.519, -3.846], [0.0, 4.08, -3.846], [1.923, 2.72, -3.846], [-1.923, 2.72, -3.846], [-1.923, 6.8, -1.923], [1.923, 6.8, -1.923], [-3.846, 5.44, -1.923], [0.0, 5.44, -1.923], [0.0, 9.519, 0.0], [0.0, 4.08, 0.0], [-1.923, 8.159, 0.0], [-1.923, 2.72, 0.0], [-1.923, 6.8, 1.923], [1.923, 6.8, 1.923], [-3.846, 5.44, 1.923], [0.0, 5.44, 1.923], [0.0, 9.519, 3.846], [0.0, 4.08, 3.846], [-1.923, 8.159, 3.846], [-1.923, 2.72, 3.846], [-1.934, 6.819, 5.758], [1.933, 6.8, 5.801], [-3.837, 5.446, 5.736], [-0.013, 5.456, 5.785], [0.042, 9.46, 7.576], [1.907, 2.808, 7.621], [-0.044, 4.129, 7.731], [1.939, 8.126, 7.755], [-3.803, 5.433, 9.386], [-1.993, 6.886, 9.488], [-0.027, 5.538, 9.667], [2.021, 6.75, 9.716], [1.141, 2.701, 11.399], [-0.844, 4.102, 11.459], [-0.272, 10.51, 11.663], [1.222, 5.248, 11.825], [-1.201, 6.325, 11.676], [-1.086, 1.894, 11.812], [0.604, 7.385, 12.498], [-1.157, 8.762, 12.85], [-2.515, 4.036, 12.926], [0.143, 3.524, 13.425], [-2.747, 6.562, 13.943], [1.417, 5.447, 14.673], [-0.042, 8.371, 15.284], [-0.873, 3.396, 15.809], [1.91, 5.602, 18.364], [-1.897, 5.598, 18.331], [0.006, 2.963, 19.184], [-0.01, 8.456, 19.122], [-0.006, 5.882, 20.213], [-0.008, 0.404, 20.229], [1.919, 4.196, 20.599], [-1.919, 4.199, 20.586], [1.912, 6.992, 21.764], [-1.934, 7.002, 21.774], [0.005, 4.438, 22.462], [-0.0, 9.849, 22.473]]}}, {"contact_face": "(100)", "contact_strains_percent": [-2.1, -5.3], "area_angstrom2": 62.8, "formula": "Bi24Ni22Si76", "electron_barrier_eV": 0.4, "hole_barrier_eV": 0.72, "interface_energy_J_per_m2": -0.07, "k_mesh": [4, 4, 1], "largest_force_eV_per_angstrom": 0.045, "relaxation_settled": true, "thickest_mixed_layer_angstrom": 1.3, "contact_atoms": 46, "contact_atoms_over_3.6_angstrom_from_the_semiconductors": 19, "structure_from_the_learned_potential": {"lattice_angstrom": [[3.846, 5.44, 0.0], [-7.693, 5.44, 0.0], [2.56, -0.831, 39.319]], "species": ["Bi", "Bi", "Bi", "Bi", "Bi", "Bi", "Ni", "Ni", "Ni", "Ni", "Si", "Si", "Si", "Si", "Ni", "Si", "Si", "Ni", "Ni", "Ni", "Si", "Si", "Si", "Si", "Si", "Si", "Si", "Si", "Si", "Si", "Si", "Si", "Si", "Si", "Si", "Si", "Si", "Si", "Si", "Si", "Si", "Si", "Si", "Si", "Si", "Si", "Si", "Si", "Si", "Si", "Si", "Si", "Si", "Si", "Si", "Si", "Si", "Si", "Si", "Si", "Si", "Si", "Si", "Si", "Si", "Si", "Si", "Si", "Si", "Si", "Si", "Si", "Si", "Si", "Si", "Si", "Si", "Si", "Si", "Si", "Si", "Si", "Si", "Si", "Si", "Si", "Ni", "Ni", "Ni", "Ni", "Ni", "Si", "Si", "Si", "Si", "Ni", "Ni", "Ni", "Bi", "Bi", "Bi", "Bi", "Bi", "Bi", "Bi", "Bi", "Bi", "Bi", "Bi", "Bi", "Ni", "Ni", "Ni", "Ni", "Ni", "Ni", "Bi", "Bi", "Bi", "Bi", "Bi", "Bi"], "cartesian_positions_angstrom": [[3.058, 4.554, -15.192], [-2.102, 2.977, -15.159], [-1.76, 8.265, -15.041], [0.785, 1.893, -14.553], [-3.784, 5.941, -14.453], [-0.355, 5.396, -13.387], [2.327, 6.455, -13.311], [-3.648, 8.444, -13.216], [0.128, 7.933, -13.101], [1.756, 3.891, -12.934], [-3.846, 10.459, -12.226], [-5.389, 7.371, -12.102], [-3.689, 4.325, -11.93], [-1.873, 8.414, -11.82], [-3.341, 6.535, -11.705], [-1.889, 2.497, -11.636], [0.389, 3.584, -11.132], [1.921, 5.41, -11.04], [-5.678, 5.364, -11.027], [-1.671, 4.744, -10.97], [-1.904, 6.89, -9.839], [-6.334, 7.235, -9.765], [-3.899, 10.809, -9.704], [-3.726, 5.31, -9.693], [0.033, 5.428, -9.531], [-1.968, 1.506, -9.488], [-1.914, 8.12, -7.788], [-3.818, 9.499, -7.754], [-5.764, 8.188, -7.699], [-3.856, 4.073, -7.697], [0.029, 4.128, -7.593], [-1.897, 2.785, -7.573], [-1.931, 6.815, -5.802], [-5.77, 6.797, -5.79], [-1.904, 1.341, -5.734], [-3.852, 5.444, -5.778], [0.016, -0.026, -5.798], [-0.004, 5.48, -5.712], [-3.846, 4.08, -3.846], [-3.846, 9.519, -3.846], [0.0, 4.08, -3.846], [-1.923, 8.159, -3.846], [1.923, 2.72, -3.846], [-1.923, 2.72, -3.846], [-1.923, 6.8, -1.923], [-5.77, 6.8, -1.923], [-1.923, 1.36, -1.923], [-3.846, 5.44, -1.923], [0.0, 0.0, -1.923], [0.0, 5.44, -1.923], [-3.846, 4.08, 0.0], [-3.846, 9.519, 0.0], [0.0, 4.08, 0.0], [-1.923, 8.159, 0.0], [1.923, 2.72, 0.0], [-1.923, 2.72, 0.0], [-1.923, 6.8, 1.923], [-5.77, 6.8, 1.923], [-1.923, 1.36, 1.923], [-3.846, 5.44, 1.923], [0.0, 0.0, 1.923], [0.0, 5.44, 1.923], [-3.846, 4.08, 3.846], [-3.846, 9.519, 3.846], [0.0, 4.08, 3.846], [-1.923, 8.159, 3.846], [1.923, 2.72, 3.846], [-1.923, 2.72, 3.846], [-1.94, 6.799, 5.749], [-5.77, 6.777, 5.75], [-1.914, 1.361, 5.794], [-3.848, 5.429, 5.763], [-0.008, -0.016, 5.828], [-0.002, 5.467, 5.733], [0.015, 4.073, 7.6], [-3.864, 4.037, 7.66], [-1.962, 8.152, 7.662], [-5.768, 8.139, 7.652], [-1.906, 2.723, 7.73], [-3.862, 9.521, 7.804], [-1.994, 6.769, 9.544], [-0.033, 5.31, 9.558], [-3.864, 5.302, 9.628], [-5.792, 6.866, 9.621], [-1.843, 1.723, 9.872], [-3.868, 10.488, 10.005], [-0.158, 7.124, 10.915], [-3.889, 7.114, 11.079], [1.754, 5.309, 11.102], [0.172, 1.585, 11.129], [-5.594, 5.148, 11.226], [-2.062, 8.35, 11.339], [-0.305, 3.902, 11.354], [1.983, 3.066, 11.376], [-3.678, 3.862, 11.498], [-1.966, 2.557, 11.983], [-3.875, 9.586, 12.155], [-5.585, 7.008, 13.016], [0.129, 5.882, 13.377], [-0.377, 1.164, 13.744], [-3.065, 7.042, 13.765], [-5.46, 4.557, 13.975], [-2.373, 3.872, 14.243], [2.225, 3.67, 14.591], [-1.783, 6.632, 17.256], [-3.071, 10.241, 17.276], [-0.502, 2.997, 17.267], [-4.945, 7.53, 18.029], [1.469, 5.758, 18.043], [-3.635, 3.903, 18.033], [-2.248, 8.49, 19.14], [0.308, 1.242, 19.158], [-0.963, 4.885, 19.133], [-3.201, 6.106, 19.474], [-4.507, 9.731, 19.478], [-1.917, 2.497, 19.545], [-0.514, 7.084, 20.603], [-5.634, 5.245, 20.572], [0.744, 3.452, 20.585], [-3.722, 7.963, 21.351], [2.761, 6.151, 21.416], [-2.371, 4.405, 21.397]]}, "structure_relaxed_in_r2scan": {"lattice_angstrom": [[3.846, 5.44, 0.0], [-7.693, 5.44, 0.0], [2.717, -1.012, 39.32]], "species": ["Bi", "Bi", "Bi", "Bi", "Bi", "Bi", "Ni", "Ni", "Ni", "Ni", "Si", "Si", "Si", "Si", "Ni", "Si", "Si", "Ni", "Ni", "Ni", "Si", "Si", "Si", "Si", "Si", "Si", "Si", "Si", "Si", "Si", "Si", "Si", "Si", "Si", "Si", "Si", "Si", "Si", "Si", "Si", "Si", "Si", "Si", "Si", "Si", "Si", "Si", "Si", "Si", "Si", "Si", "Si", "Si", "Si", "Si", "Si", "Si", "Si", "Si", "Si", "Si", "Si", "Si", "Si", "Si", "Si", "Si", "Si", "Si", "Si", "Si", "Si", "Si", "Si", "Si", "Si", "Si", "Si", "Si", "Si", "Si", "Si", "Si", "Si", "Si", "Si", "Ni", "Ni", "Ni", "Ni", "Ni", "Si", "Si", "Si", "Si", "Ni", "Ni", "Ni", "Bi", "Bi", "Bi", "Bi", "Bi", "Bi", "Bi", "Bi", "Bi", "Bi", "Bi", "Bi", "Ni", "Ni", "Ni", "Ni", "Ni", "Ni", "Bi", "Bi", "Bi", "Bi", "Bi", "Bi"], "cartesian_positions_angstrom": [[2.919, 4.644, -15.205], [-2.076, 2.9, -15.172], [-1.685, 8.482, -14.991], [0.822, 1.902, -14.682], [-3.634, 5.974, -14.546], [-0.378, 5.44, -13.297], [2.305, 6.46, -13.276], [-3.677, 8.491, -13.28], [0.155, 7.973, -13.059], [1.717, 3.872, -12.945], [-3.84, 10.453, -12.215], [-5.395, 7.315, -12.21], [-3.692, 4.324, -11.845], [-1.898, 8.455, -11.867], [-3.317, 6.539, -11.822], [-1.871, 2.528, -11.608], [0.386, 3.57, -11.114], [1.941, 5.346, -11.004], [-5.691, 5.394, -11.025], [-1.678, 4.774, -10.912], [-1.946, 6.898, -9.864], [-6.391, 7.211, -9.758], [-3.901, 10.748, -9.696], [-3.744, 5.367, -9.673], [0.04, 5.435, -9.533], [-1.97, 1.508, -9.502], [-1.915, 8.116, -7.794], [-3.83, 9.481, -7.73], [-5.776, 8.162, -7.69], [-3.86, 4.077, -7.697], [0.033, 4.127, -7.602], [-1.897, 2.781, -7.583], [-1.93, 6.816, -5.805], [-5.77, 6.785, -5.779], [-1.906, 1.344, -5.739], [-3.849, 5.436, -5.775], [0.01, -0.031, -5.792], [-0.006, 5.476, -5.715], [-3.846, 4.08, -3.846], [-3.846, 9.519, -3.846], [0.0, 4.08, -3.846], [-1.923, 8.159, -3.846], [1.923, 2.72, -3.846], [-1.923, 2.72, -3.846], [-1.923, 6.8, -1.923], [-5.77, 6.8, -1.923], [-1.923, 1.36, -1.923], [-3.846, 5.44, -1.923], [0.0, 0.0, -1.923], [0.0, 5.44, -1.923], [-3.846, 4.08, 0.0], [-3.846, 9.519, 0.0], [0.0, 4.08, 0.0], [-1.923, 8.159, 0.0], [1.923, 2.72, 0.0], [-1.923, 2.72, 0.0], [-1.923, 6.8, 1.923], [-5.77, 6.8, 1.923], [-1.923, 1.36, 1.923], [-3.846, 5.44, 1.923], [0.0, 0.0, 1.923], [0.0, 5.44, 1.923], [-3.846, 4.08, 3.846], [-3.846, 9.519, 3.846], [0.0, 4.08, 3.846], [-1.923, 8.159, 3.846], [1.923, 2.72, 3.846], [-1.923, 2.72, 3.846], [-1.932, 6.801, 5.749], [-5.774, 6.779, 5.747], [-1.912, 1.366, 5.796], [-3.848, 5.436, 5.755], [-0.008, -0.018, 5.831], [0.005, 5.464, 5.729], [0.019, 4.074, 7.597], [-3.868, 4.065, 7.661], [-1.953, 8.152, 7.664], [-5.765, 8.129, 7.656], [-1.92, 2.734, 7.733], [-3.86, 9.515, 7.813], [-1.968, 6.763, 9.535], [-0.017, 5.322, 9.543], [-3.849, 5.315, 9.626], [-5.789, 6.864, 9.636], [-1.897, 1.754, 9.891], [-3.85, 10.454, 10.044], [-0.155, 7.071, 10.962], [-3.894, 7.125, 11.041], [1.797, 5.296, 11.093], [0.124, 1.589, 11.078], [-5.597, 5.16, 11.234], [-2.059, 8.353, 11.307], [-0.258, 3.953, 11.35], [1.979, 3.044, 11.403], [-3.675, 3.834, 11.422], [-1.94, 2.636, 11.999], [-3.864, 9.563, 12.184], [-5.591, 7.026, 13.069], [0.125, 5.96, 13.438], [-0.369, 1.155, 13.732], [-3.075, 7.008, 13.751], [-5.485, 4.556, 13.997], [-2.297, 3.916, 14.284], [2.16, 3.732, 14.585], [-1.829, 6.61, 17.23], [-3.122, 10.218, 17.26], [-0.538, 3.012, 17.29], [-4.967, 7.499, 18.004], [1.428, 5.76, 18.021], [-3.65, 3.905, 18.041], [-2.241, 8.488, 19.125], [0.264, 1.215, 19.129], [-0.974, 4.902, 19.14], [-3.177, 6.142, 19.476], [-4.528, 9.727, 19.435], [-1.915, 2.511, 19.559], [-0.49, 7.108, 20.647], [-5.613, 5.275, 20.528], [0.729, 3.453, 20.578], [-3.692, 8.006, 21.325], [2.802, 6.145, 21.413], [-2.36, 4.444, 21.401]]}}], "notes_on_the_results": {"notes": ["a negative interface energy may mean that the two crystals gain by reacting, or may come from where a free chemical potential was put in its range. The barrier is that of the arrangements found, and another search could give a different one"]}, "run_times": ["structure search with the learned potential PET-MAD, 4 runs (77 to 193 atoms): 489 to 850 s each on 16 vCPUs (AMD EPYC).", "r²SCAN relaxation in our DFT code, 2 runs (84 to 122 atoms): 125 to 316 s each on 16 vCPUs (AMD EPYC, Intel Xeon).", "r²SCAN single point in our DFT code (84 atoms): 289 s on 16 vCPUs (AMD EPYC).", "r²SCAN single point in our DFT code (122 atoms): 120 s on 16 vCPUs (AMD EPYC)."]}